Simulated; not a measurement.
{"formula": "Ba3Ca2", "space_group": "Cmcm", "property": "magnetic ground state among collinear orders", "method": {"name": "r²SCAN", "program": "dft", "known_error": "On metals with no moment on V to Ni or in an f shell in our tests, it told rightly whether a magnet has a net moment or is an antiferromagnet in 4 of 7, gave moments to 7 of 18 that have no magnetic order, and made weak magnets' moments several times too large. Its competing phases and elements may have used any of our builds. Put on one zero, their energies agreed within 0.13 meV per atom in nine of ten, but about one magnetic run in fifty ended in another state."}, "notes": ["The moments are spins alone, and a site's is that within a sphere whose radius is about 0.4 of its atom's shortest bond.", "The polarisation is averaged over about 0.1 eV."], "caution": "Some of these results are doubtful; see the notes after them.", "structure": {"cell": {"a": 21.686, "b": 7.525, "c": 6.908}, "sites": [["Ba", "4c", 0, 0.1704, 0.25], ["Ba", "8g", 0.1965, 0.1737, 0.25], ["Ca", "8g", 0.0975, 0.6569, 0.25]], "relaxed_in": "r²SCAN", "starting_structure": "a calculated one from the Alexandria database"}, "values": {"magnetic_order": "ferromagnetic", "kind_of_order_is_decided_in_this_method": true, "net_moment_μB_per_formula_unit": 0.08, "magnetisation_T": 0.003, "site_moments_μB": {"Ca": -0.07}, "spin_polarisation_at_fermi_level_percent": 17, "list_of_orders": [{"order": "parallel spins", "energy_meV_per_magnetic_atom": 0}, {"order": "spins opposed in all of the Ba1–Ba2 pairs at 4.26 Å and none of the Ba1–Ba1 pairs at 4.30 Å (0.2 μB on only 2/3 of the Ba)", "energy_meV_per_magnetic_atom": 116}, {"order": "spins opposed in all of the Ba1–Ba1 pairs at 4.30 Å", "energy_meV_per_magnetic_atom": 117}]}, "ground_state": {"method": "r²SCAN", "program": "dft", "energy_above_hull_meV_per_atom": 0}, "notes_on_the_results": {"notes": ["By their coarse meshes of k-points, the list's energies can be several meV off.", "DFT often gives a metal weak moments that the real one lacks, so this one's may not be real.", "This is the lowest state found from 14 collinear starts. The list's distances and energies, per Ca, are from rougher runs with fewer k-points, on the structure relaxed from parallel spins. With the two compared states relaxed and with the full k-points, the best other state lies 108 meV per Ca higher. The list leaves out the state without moments, which lies at +162."]}}